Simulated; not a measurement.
{"formula": "Sr6Au2In", "space_group": "Immm", "property": "Bader charges", "method": {"name": "r²SCAN, with Bader's analysis of the density", "program": "our DFT code", "known_error": "In our tests on over 100 crystals, our DFT code's and VASP's mean charges of an element differed by 0.01 e in the median, and by about 0.3 e at most, in perchlorates, where our DFT code's match a calculation with all the electrons."}, "notes": ["Sites are numbered by element in the order of the structure's list, and are given only where an element's atoms differ by 0.05 e or more.", "A Bader charge is not an oxidation state: in a salt it's usually smaller, and in an alloy it also counts how the atoms share the space.", "Our own script averages the atoms' charges, and gives any maximum of the density on a bond between two like atoms of a non-metal or metalloid to those atoms.", "Electrons between the atoms, as in an electride, count as an atom's unless the density has a maximum there.", "The values leave out spin–orbit coupling."], "structure": {"cell": {"a": 10.337, "b": 11.069, "c": 11.677}, "sites": [["Sr", "8l", 0, 0.3132, 0.2434], ["Sr", "8m", 0.1869, 0, 0.1607], ["Sr", "8n", 0.2848, 0.3243, 0], ["Au", "4g", 0, 0.1793, 0], ["Au", "4i", 0, 0, 0.3737], ["In", "2b", 0, 0.5, 0.5], ["In", "2d", 0.5, 0, 0.5]], "relaxed_in": "r²SCAN", "starting_structure": "a calculated one from the Alexandria database"}, "values": {"mean_charges_e": {"Sr": 1.12, "Au": -1.86, "In": -2.41}, "charges_of_unlike_sites_e": {"Sr1": 1.05, "Sr2": 1.14, "Sr3": 1.18, "In1": -2.77, "In2": -2.06}, "mean_basin_volumes_Å3": {"Sr": 26.8, "Au": 46.1, "In": 67.8}, "electrons_outside_the_atoms_per_formula_unit": 0.6}, "ground_state": {"method": "r²SCAN", "program": "our DFT code", "energy_above_hull_meV_per_atom": 31, "magnetic_order": "none"}, "notes_on_the_results": {"notes": ["The density has maxima away from the nuclei, whose 0.60 electrons per formula unit belong to no atom.", "The basins leave out 4% of the cell, where the density is under 0.001 electrons per bohr³ or belongs to no atom."]}, "run_times": {"this_property": ["Our DFT code, r²SCAN single point with Bader charges (18 atoms, 144 k-points): 21 s on 16 vCPUs (AMD EPYC)."]}}